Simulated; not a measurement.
{"formula": "KHF2", "space_group": "I4/mcm", "property": "the optical frequencies, with the atoms that move in each", "method": {"name": "lattice dynamics at Γ, starting from the crystal as relaxed in LDA", "program": "our DFT code", "run_in": "LDA", "as_run": ["Our DFT code calculated the vibrations at Γ by perturbation theory in LDA, for the relaxed crystal."], "in_general": "The harmonic frequencies at the zone centre of the primitive cell are calculated in the ground state's own method and magnetic order, for a metal or an insulator. They leave out the longitudinal shift, anharmonicity and the rest of the zone, so they can't show that a crystal is stable. Against 15 or more crystals' measurements, r²SCAN's and HSE06's highest frequency was typically 2 or 3% off, more if soft. Our DFT code gives the force constants, or VASP the forces on displaced atoms, from which our own scripts take them. The scripts impose the crystal's symmetry and the acoustic sum rule, and find the modes."}, "notes": ["Our DFT code calculated the vibrations at Γ by perturbation theory in LDA, for the relaxed crystal."], "structure": {"cell": {"a": 5.461, "c": 6.513}, "sites": [["K", "4a", 0, 0, 0.25], ["H", "4d", 0, 0.5, 0], ["F", "8h", 0.1476, 0.6476, 0]], "relaxed_in": "LDA", "starting_structure": "a measured one from the Crystallography Open Database"}, "values": {"lowest_optical_vibration_at_Γ_in_cm⁻¹": 104, "highest_vibration_at_Γ_without_the_longitudinal_shift_in_cm⁻¹": 1699}, "notes_on_the_results": {"notes": ["Optical vibrations at Γ in cm⁻¹, each with the element that has the largest share of its kinetic energy: 104 (×2, 52% K), 133 (97% F), 149 (×2, 72% F), 152 (62% K), 172 (100% F), 173 (×2, 52% F), 183 (50% K), 210 (×2, 75% F), 233 (62% F), 632 (100% F), 642 (100% F), 1171 (×2, 97% H), 1182 (98% H), 1242 (97% H), 1699 (×2, 98% H). In a polar crystal these are the transverse frequencies.", "Each element's frequency in cm⁻¹, if one of its atoms moved in every primitive cell, all in step, with the other atoms held, as a root mean square over sites and directions: K 145, H 1366 and F 332. The root mean square of all the frequencies at Γ, with the three acoustic ones as zero, is 726 cm⁻¹."]}, "run_times": {"this_calculation": ["Our DFT code, LDA DFPT Γ-point phonons with their ground state (8 atoms, 5×5×5 k-mesh): 16 s on 4 vCPUs (AMD EPYC)."]}}